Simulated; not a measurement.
{"formula": "Mg5Ga4", "space_group": "C2/m", "property": "relaxed structure and formation energy", "method": {"name": "r²SCAN", "program": "dft", "known_error": "On alloys and other crystals with few anions or none in our tests, it missed measured formation enthalpies by 0.05 eV per atom and volumes by 1.5% on average. Its competing phases and elements may have used any of our builds. Put on one zero, their energies agreed within 0.13 meV per atom in nine of ten, but about one magnetic run in fifty ended in another state."}, "notes": ["A learned potential took the relaxation's first steps, and DFT finished it. No distortion of lower symmetry was looked for, except any that an order of spins or orbitals brings, so the crystal may be unstable against one.", "The hull is built from a list of measured and predicted phases of these elements, in the same method. Most of those were relaxed by a learned potential and then loosely by DFT, which in a few left the potential's cell as it was.", "The states at the Fermi level are averaged over about 0.1 eV.", "A label such as Mg1 counts that element's sites, in the structure's order.", "The formation energy is relative to hcp Mg and α-Ga.", "Our list of phases has no other structure of this formula, so none was compared."], "values": {"formation_energy_eV_per_atom": -0.132, "energy_above_hull_meV_per_atom": 35, "cohesive_energy_eV_per_atom": 2.34, "band_gap_eV": 0.0, "states_at_fermi_level_per_eV_per_atom": 0.38, "unenhanced_sommerfeld_coefficient_mJ_per_K2_per_mol_of_atoms": 0.9, "density_g_per_cm3": 3.69, "volume_Å3_per_atom": 19.99, "magnetic_order": "none", "dimensions_of_bonding": 3, "is_polar": false, "nearest_neighbours_Å": {"Ga–Ga": 2.53, "Mg–Ga": 2.73}, "neighbours": {"Mg1": "4 Ga at 2.73 Å and 8 Mg (4 at 3.18, 2 at 3.33 and 2 at 3.42 Å)", "Mg2": "7 Ga at 2.73 to 3.02 Å and 3 Mg (1 at 3.20, 1 at 3.31 and 1 at 3.42 Å)", "Mg3": "6 Ga at 2.89 to 2.92 Å and 4 Mg (2 at 3.18, 1 at 3.20 and 1 at 3.33 Å)", "Ga1": "2 Ga at 2.53 Å and 7 Mg at 2.73 to 3.02 Å", "Ga2": "1 Ga at 2.53 Å and 8 Mg at 2.73 to 3.00 Å"}, "lowest_mixture_of_other_formulas": [{"formula": "MgGa", "space_group": "Cmcm", "share_of_atoms": 0.667, "formation_energy_eV_per_atom": -0.173, "structure_is_by_analogy": true}, {"formula": "Mg2Ga", "space_group": "P-62c", "share_of_atoms": 0.333, "formation_energy_eV_per_atom": -0.154, "structure_is_from": "the Materials Project"}], "energy_above_that_mixture_meV_per_atom": 35}, "structure": {"cell": {"a": 9.75, "b": 4.259, "c": 9.406, "beta": 112.87}, "sites": [["Mg", "2a", 0, 0, 0], ["Mg", "4i", 0.0983, 0, 0.3907], ["Mg", "4i", 0.2459, 0, 0.8348], ["Ga", "4i", 0.3764, 0, 0.3854], ["Ga", "4i", 0.4517, 0, 0.156]], "relaxed_in": "r²SCAN", "before_relaxation": {"source": "a calculated one from the Alexandria database", "space_group": "C2/m", "cell": {"a": 10.002, "b": 4.25, "c": 9.511, "beta": 113.73}, "sites": [["Mg", "2a", 0, 0, 0], ["Mg", "4i", 0.0986, 0, 0.3917], ["Mg", "4i", 0.2482, 0, 0.8359], ["Ga", "4i", 0.3732, 0, 0.3863], ["Ga", "4i", 0.4523, 0, 0.1579]]}}, "notes_on_the_results": {"notes": ["The relaxed crystal is itself among the listed phases, one from Alexandria.", "No moments survive from a start with parallel spins."]}, "run_times": {"relaxation_and_ground_state": ["The learned potential PET-MAD, first guess at the structure, which DFT may not use (9 atoms): 12 s on 4 vCPUs (Intel Xeon).", "r²SCAN single point, 2 runs (9 atoms): 10 s (192 k-points, light settings) and 12 s (64 k-points, spin-polarised) on 4 vCPUs (AMD EPYC).", "r²SCAN single point, 2 runs (9 atoms): 7 s (192 k-points, spin-polarised, light settings) and 8 s (540 k-points) on 16 vCPUs (AMD EPYC).", "r²SCAN relaxation, 2 runs (9 atoms, 5 steps): 11 s (240 k-points) and 15 s (540 k-points) on 16 vCPUs (AMD EPYC).", "r²SCAN single point with band energies (9 atoms, 240 k-points, bands at 346 k-points): 17 s on 16 vCPUs (AMD EPYC).", "Together these used 18 vCPU-minutes."]}}